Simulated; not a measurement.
{"formula": "YPd5Al2", "space_group": "I4/mmm", "property": "plasma frequency and Fermi velocity", "method": {"name": "r²SCAN", "program": "The DFT code and BoltzTraP2 26.3.1", "known_error": "In our tests on 28 metals, its plasma frequencies missed the measured ones by 13% in the median and were mostly too high, most of all in the magnets Fe and FeSn, at 1.7 and 2.6 times the measured."}, "notes": ["BoltzTraP2 interpolated the bands from 161 irreducible k-points. The sums over the Fermi surface are at 300 K, without spin–orbit coupling. The plasma frequency is Drude's, unscreened. All electrons are taken to have one mean free path λ, which isn't calculated. Correlations that make electrons heavier are left out."], "structure": {"cell": {"a": 4.111, "c": 14.867}, "sites": [["Y", "2a", 0, 0, 0], ["Pd", "2b", 0, 0, 0.5], ["Pd", "8g", 0, 0.5, 0.1448], ["Al", "4e", 0, 0, 0.2533]], "relaxed_in": "r²SCAN", "starting_structure": "a calculated one from the Materials Project"}, "values": {"plasma_frequency_eV": 4.1, "rms_fermi_velocity_1e5_m_per_s": 6.62, "resistivity_times_mean_free_path_1e-16_ohm_m2": 20.9, "lowest_plasma_frequency_eV": 3.2, "highest_plasma_frequency_eV": 4.48, "resistivity_times_mean_free_path_along_best_axis_1e-16_ohm_m2": 17.4, "resistivity_times_mean_free_path_along_worst_axis_1e-16_ohm_m2": 35.0}, "ground_state": {"method": "r²SCAN", "program": "dft", "energy_above_hull_meV_per_atom": 0, "magnetic_order": "none"}, "notes_on_the_results": {"notes": ["The plasma frequency is 4.48 eV in the ab plane and 3.20 along c, with a root mean square of 4.10.", "The resistivity times λ is 17.4 × 10⁻¹⁶ Ω m² in the ab plane and 35.0 along c, with a harmonic mean of 20.9."]}, "run_times": {"this_property": ["r²SCAN single point with band energies, 2 runs (8 atoms, 400 k-points): 8 s (bands at 65 k-points) and 11 s (bands at 161 k-points) on 4 vCPUs (AMD EPYC).", "r²SCAN single point with band energies (8 atoms, 400 k-points, bands at 320 k-points): 12 s on 16 vCPUs (AMD EPYC).", "BoltzTraP2, band interpolation and Boltzmann transport, 2 runs (8 atoms, 4 bands): 8 s (65 irreducible k-points) and 8 s (161 irreducible k-points) on 4 vCPUs (AMD EPYC).", "Together these used 5.5 vCPU-minutes."]}}